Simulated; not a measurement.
{"formula": "NiScPa2S5", "space_group": "Cmc2_1", "property": "plasma frequency and Fermi velocity", "method": {"name": "r²SCAN", "program": "The DFT code and BoltzTraP2 26.3.1", "known_error": "In our tests on 28 metals, its plasma frequencies missed the measured ones by 13% in the median and were mostly too high, most of all in the magnets Fe and FeSn, at 1.7 and 2.6 times the measured."}, "notes": ["BoltzTraP2 interpolated the bands from 327 irreducible k-points. The sums over the Fermi surface are at 300 K, without spin–orbit coupling. The plasma frequency is Drude's, unscreened. All electrons are taken to have one mean free path λ, which isn't calculated. Correlations that make electrons heavier are left out.", "In reality an actinide's 5f bands are much changed by spin–orbit coupling and by correlation, which are left out, so these figures are only a rough guide wherever those bands reach the Fermi level.", "These are the figures of the magnetic order that is given, and can change much with that order.", "The remaining notes are on the crystal's structure and ground state.", "Few compounds of Pa have been made, so a missing competing phase is likelier than usual.", "A partly filled 5f shell has several states in r²SCAN, and a calculation can end in one that is up to 0.1 eV per atom above the lowest, with another gap and another ranking of the magnetic orders. In our tests, r²SCAN's volumes for metals with moments on uranium, plutonium or americium ran from 6% too small to 15% too large.", "The ground state's moments on protactinium are the spins alone, without the orbital moments that spin–orbit coupling brings. The real moments on protactinium, and their order, may be quite different, and in many such metals they vanish.", "DFT can miss strong correlation in the 5f bands of protactinium, so the real states at the Fermi level may be quite different.", "r²SCAN can give a metal moments that are too large, or that the real one lacks, and can choose the wrong order."], "caution": "The crystal's structure or ground state is in some doubt; see the notes after the results.", "structure": {"cell": {"a": 3.665, "b": 15.814, "c": 11.587}, "sites": [["Ni", "4a", 0, 0.0547, 0], ["Sc", "4a", 0, 0.325, 0.3942], ["Pa", "4a", 0, 0.3803, 0.7174], ["Pa", "4a", 0, 0.3883, 0.0688], ["S", "4a", 0, 0.0051, 0.667], ["S", "4a", 0, 0.1602, 0.3954], ["S", "4a", 0, 0.1895, 0.0517], ["S", "4a", 0, 0.1953, 0.7343], ["S", "4a", 0, 0.4856, 0.4026]], "relaxed_in": "r²SCAN", "starting_structure": "a calculated one from the Alexandria database"}, "values": {"plasma_frequency_eV": 1.47, "rms_fermi_velocity_1e5_m_per_s": 1.87, "resistivity_times_mean_free_path_1e-16_ohm_m2": 46.3, "lowest_plasma_frequency_eV": 0.58, "highest_plasma_frequency_eV": 2.19, "resistivity_times_mean_free_path_along_best_axis_1e-16_ohm_m2": 21.9, "resistivity_times_mean_free_path_along_worst_axis_1e-16_ohm_m2": 230, "spin_polarisation_of_current_percent": 0}, "ground_state": {"method": "r²SCAN", "program": "dft", "energy_above_hull_meV_per_atom": 24, "magnetic_order": "ferrimagnetic", "kind_of_order_is_decided_in_this_method": false}, "notes_on_the_results": {"notes": ["The plasma frequency is 2.19 eV along a, 1.18 along c and 0.58 along b, with a root mean square of 1.47.", "The resistivity times λ is 21.9 × 10⁻¹⁶ Ω m² along a, 67.5 along c and 230 along b, with a harmonic mean of 46.3.", "The mean plasma frequency is 1.04 eV for the majority spin and 1.04 eV for the minority spin, which add in squares. In these sums the two spins have 0.26 and 0.18 states per eV and atom, with root-mean-square velocities of 1.71 and 2.08 × 10⁵ m/s. With one relaxation time, the current's spin polarisation is 0%.", "The remaining notes are on the crystal's structure and ground state.", "The magnetic order is undecided, since the lowest states are too close to rank with confidence.", "Spin–orbit coupling takes the ground state's density of states at the Fermi level from 0.48 to 0.61 per eV per atom."]}, "run_times": {"this_property": ["r²SCAN single point with band energies, 5 runs (18 atoms, 375 k-points, spin-polarised): from 64 s (bands at 134 k-points) to 2.1 min (bands at 54 k-points) on 16 vCPUs, summing to 7.8 min.", "BoltzTraP2, band interpolation and Boltzmann transport, 3 runs (18 atoms, 23 bands): from 5 s (54 irreducible k-points) to 6 s (327 irreducible k-points) on 4 vCPUs (AMD EPYC), summing to 17 s.", "Together these used 2.1 vCPU-hours."]}}